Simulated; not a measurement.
{"formula": "Ti5NbIn4", "space_group": "P4/mmm", "property": "magnetic moments under pressure", "method": {"name": "r²SCAN, from cells of slightly less and more volume with the shape and atoms relaxed, at 0 K", "program": "dft", "known_error": "In our tests of r²SCAN on three strongly magnetic metals, the net moment's fall with pressure was within 12% of the measured one in two of them, but three times too small in YFe₂, and in 29 crystals whose d ln m/d ln V was 1 or more, another meta-GGA found no magnetic order in half, and typically differed by a factor of two in the rest."}, "notes": ["The remaining notes are on the crystal's structure and ground state.", "r²SCAN can give a metal moments that are too large, or that the real one lacks, and can choose the wrong order."], "caution": "Some of these results are doubtful; see the notes after them.", "values": {"log_moment_slope_with_log_volume": 3.53, "hydrostatic_bulk_modulus_GPa": 97.4}, "structure": {"cell": {"a": 3.473, "c": 15.735}, "sites": [["Ti", "1a", 0, 0, 0], ["Ti", "2g", 0, 0, 0.1978], ["Ti", "2g", 0, 0, 0.408], ["Nb", "1d", 0.5, 0.5, 0.5], ["In", "2h", 0.5, 0.5, 0.0995], ["In", "2h", 0.5, 0.5, 0.3044]], "relaxed_in": "r²SCAN", "starting_structure": "a calculated one from the Alexandria database"}, "ground_state": {"method": "r²SCAN", "program": "dft", "energy_above_hull_meV_per_atom": 72, "magnetic_order": "ferrimagnetic"}, "notes_on_the_results": {"notes": ["With 2% less and more volume (steps of 0.02 in ln V), and the shape and atoms relaxed, in the same magnetic order, the pressure changes by +2.02 and −1.88 GPa, which is a bulk modulus of 97.4 GPa. Each 1% of volume changes a by 0.32% and c by 0.36%.", "The integral of the spin density's size, which is 0.49 μB per atom, changes by −7.76% when squeezed and by +6.35% when stretched, so d ln m/d ln V is 3.53. The net moment changes by −0.060 and +0.036 μB per formula unit.", "In this method a strain lowers the structure's energy, so it is mechanically unstable, and these results are for it with its symmetry kept.", "The remaining notes are on the crystal's structure and ground state.", "Started from a learned potential's guess instead, DFT relaxes the crystal into another form, with space group P4/mmm and 19.02 Å³ per atom, which is 10 meV per atom lower, and which the energy above the hull doesn't count.", "Against the structure on which the magnetic orders were first compared, the lowest one's relaxation strains the crystal by up to 2.8%."]}, "run_times": {"this_property": ["r²SCAN relaxation in a fixed cell, 5 runs (10 atoms, 484 k-points, spin-polarised): from 26 s (1 step) to 76 s (4 steps) on 16 vCPUs (Intel Xeon), summing to 3.5 min."]}}